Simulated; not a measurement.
{"step": "Ir(EtCp)(chd)* → Ir(EtCp)* + chd*", "abbreviations": {"EtCp": "ethylcyclopentadienyl, C7H9", "chd": "1,3-cyclohexadiene, C6H8"}, "face": "Ir(111)", "about": "Part of a network of reactions for the thermal atomic layer deposition of Ir on itself. The slab was cut from the crystal at rev-vdW-DF2's lattice (a = 3.859 Å), and is 11.1 Å thick, with its lowest 67% of atoms held. In rev-vdW-DF2's tests of this slab with Cl, CO and an adatom, a finer k-mesh than the energies' moved an energy of adsorption by up to 0.02 eV (1.0%), a wider cell (where the site was the same) by 0.05 eV (2.3%), and more held layers by 0.06 eV (2.9%), where the percentages are of those energies' mean size.", "method": "Plane-wave PAW DFT in our DFT code. rev-vdW-DF2 made the structures and vibrations, from starts that learned potentials proposed, and r²SCAN+rVV10, optB88-vdW and RPBE are single points on those structures. optB88-vdW is close kin to rev-vdW-DF2, so their agreement shows little, and RPBE has no dispersion, so it binds large fragments too weakly. A star marks what is adsorbed. Each fragment is alone in its cell on a clean face, where a film that grows is crowded and rough. Energies are electronic, with no zero-point energy unless they say so. The slab is Ir150, with its lowest 100 atoms held, in a cell of 1.61 nm² by 32.5 Å, with a dipole correction. Its k-mesh is 2×2 shifted for structures and 3×3 shifted for energies, which are extrapolated from a Gaussian smearing of 0.2 eV. Each energy had a search for lower electronic states. rev-vdW-DF2's also tested for a magnet, and the other methods have spin only where it found one. Wavenumbers are with the slab held still, so by the reduced mass the stretch of a bond to one of its atoms is too low, by up to about half where that atom is much the lighter. Reactants and products are each at their lowest found, and apart, from runs that aren't among those timed here. For a metal complex that any cycle doses, a whole silane, H2, O2, O3 and N2O, that is only among the forms in which it lands from the gas. Free molecules and solids were relaxed in rev-vdW-DF2 too, in cells and meshes of their own, and each method has one cutoff for them and the slab. Atoms count as bonded within 1.22 times the sum of their covalent radii plus 0.1 Å, and hollows of different stacking aren't told apart.", "search": "The learned potential PET-MAD began 32 scans, and refined the lowest, which it also tried at 24 other places. Another learned potential climbed from 32 copies of the lowest tops. DFT tried 3 of the lowest paths, and a lower one may exist. Moves between sites and conformers are taken to be faster than the step. One calculator jumped between all these structures, which is the likely cause of any warning on its trajectory's energy.", "known_errors": ["Against 15 barriers of small molecules on Ru, Rh, Ir and NiAl, derived from measurements (three are those of functionals that match molecular beams, one of them RPBE), the mean absolute error was 0.41 eV (46% of the mean size) in rev-vdW-DF2, 0.50 (55%) in r²SCAN+rVV10, 0.35 (39%) in optB88-vdW and 0.16 (18%) in RPBE. On average rev-vdW-DF2 put the 7 from the gas 0.56 eV (77%) too low, the 5 splittings on the surface 0.29 eV (31%) too low and the 3 recombinations 0.28 eV (22%) too high. In rev-vdW-DF2, 29 differences between them of over 0.2 eV (0.87 on average) were 58% off, and 86% had the right sign. So rev-vdW-DF2 missed our pass mark (0.2 eV and 25%, with differences under 50% off and 85% right in sign). RPBE met it. Trends between faces are barely tested. No measured case had a halogen, a precursor or a large ligand, or was on Mo or a silicide.", "In all 26 whole reactions that were checked against tabulated enthalpies (of metal halides, carbonyls and RuO₄), all four methods put the way from the gaseous precursor to the film too far uphill, by a mean 1.6 to 1.9 eV a molecule (47% to 57% of the mean size). Their spread doesn't show this error, and how it's shared among the steps is unknown.", "A random 162 steps were searched again on PET-MAD alone, about three times as hard and from another seed. In rev-vdW-DF2 its top was over 0.1 eV lower (about 14% of a typical barrier) in 24, and that much higher in 11. Only 10 of the lower ones were converged saddles that lead to the products, and those were at most 0.5 eV lower.", "As a test of the program alone, VASP made r²SCAN+rVV10 single points on the same structures for 1099 steps of smaller fragments without spin. Its barriers differed from our DFT code's by a mean 0.004 eV (0.6% of their mean size), and by at most 0.03."], "outcome": "On the lowest proposed path DFT couldn't converge this step's saddle, so the barrier is only an estimate, which may be too high or too low. The top is no stationary point: DFT relaxed it with its reacting coordinates held where PET-MAD's path was highest, and with springs on any other bond within the adsorbate that was about to part. Its distances from the slab were held too, as a first relaxation slid away from that point or was otherwise unsound. ", "reaction_energy_eV": {"rev-vdW-DF2": -3.08, "r²SCAN+rVV10": -3.34, "optB88-vdW": -2.96, "RPBE": -2.37, "range": "0.97 eV, 33% of their mean size (0.38 eV without RPBE)", "signs": "agree"}, "in_rev-vdW-DF2": {"apart": {"Ir(EtCp)(chd)*": "C to 1 Ir", "Ir(EtCp)*": "Ir to 3 Ir", "chd*": "C to 1 Ir (×4)"}, "at_the_top": {"bonds_to_the_slab_Å": {"C18–Ir(s)": [2.09]}, "own_bonds_Å": {"C2–C6": 1.52, "Ir1–C9": 2.34, "C6–C9": 1.5, "Ir1–C10": 2.21, "C9–C10": 1.43, "Ir1–C12": 2.2, "C10–C12": 1.45, "Ir1–C14": 2.25, "C12–C14": 1.43, "Ir1–C16": 2.31, "C9–C16": 1.44, "C14–C16": 1.44, "Ir1–C18": 2.13, "Ir1–H19": 1.87, "C18–H19": 1.28, "Ir1–C20": 2.13, "C18–C20": 1.45, "Ir1–C22": 2.36, "C20–C22": 1.37, "C22–C24": 1.51, "C24–C27": 1.54, "Ir1–C30": 2.11, "C18–C30": 1.45, "C27–C30": 1.51}, "bader_charge_e": 0.38, "bader_charges_e": {"Ir1": 0.54, "C2": 0.02, "C6": 0.06, "C9": -0.06, "C10": -0.11, "C12": -0.1, "C14": -0.09, "C16": -0.09, "C18": -0.23, "C20": -0.09, "C22": -0.06, "C24": 0.06, "C27": 0.05, "C30": -0.09}, "work_function_eV": {"clean": 5.75, "with_it": 4.12}, "d_band_centre_of_the_bonded_atoms_when_clean_eV": -2.13, "largest_move_of_a_slab_atom_Å": 0.05, "wavenumbers_cm-1": "8i 11 29 42 56 85 89 96 108 138 146 180 220 224 238 277 295 314 354 406 420 446 482 563 575 579 610 622 651 744 762 800 807 815 834 841 850 867 876 889 894 927 935 972 978 998 1009 1018 1033 1039 1043 1053 1074 1133 1159 1182 1205 1212 1223 1232 1264 1291 1307 1333 1348 1356 1359 1367 1370 1375 1416 1431 1438 1440 1461 1489 1565 2731 2904 2916 2918 2926 2955 2967 2984 2991 3001 3006 3027 3084 3134 3147 3158"}}, "notes": ["Ir(EtCp)(chd)* is taken as it lands from the gas, with no full bond from its Ir to the slab. A form with one may be much lower, and may be the one in which it lands on another face.", "Whatever has over nine atoms other than H is in a wider cell than the rest. Each energy is taken against its own cell's clean slab.", "Another path has a saddle in rev-vdW-DF2, at +1.81 eV from this top.", "In RPBE the reactant lies above the free molecule at this structure, so that method's rates here mean little."], "run_times": ["a search for a fragment's poses with the learned potential PET-MAD (181 atoms): 1,815 s on 16 vCPUs (AMD EPYC).", "a search for a step's saddles with the learned potential PET-MAD (181 atoms): 5,609 s on 16 vCPUs (AMD EPYC).", "rev-vdW-DF2 search for a saddle and its ends in our DFT code, with the learned potential PET-MAD choosing the steps, 2 runs (181 atoms): 2,634 to 37,301 s each on 16 vCPUs (AMD EPYC).", "rev-vdW-DF2 relaxation of a slab in our DFT code (150 atoms): 177 s on 16 vCPUs (AMD EPYC).", "a run of our DFT code that needed more memory, 2 runs (150 to 181 atoms): 257 to 483 s each on 16 vCPUs (AMD EPYC).", "rev-vdW-DF2 single point on a slab in our DFT code, with a search for lower electronic states, 2 runs (150 to 181 atoms): 979 to 2,453 s each on 32 vCPUs (AMD EPYC, Intel Xeon).", "r²SCAN+rVV10 single point on a slab in our DFT code, with a search for lower electronic states, 2 runs (150 to 181 atoms): 796 to 1,135 s each on 16 vCPUs (AMD EPYC).", "optB88-vdW single point on a slab in our DFT code, with a search for lower electronic states, 2 runs (150 to 181 atoms): 234 to 537 s each on 16 vCPUs (AMD EPYC).", "RPBE single point on a slab in our DFT code, with a search for lower electronic states, 2 runs (150 to 181 atoms): 158 to 343 s each on 16 vCPUs (AMD EPYC).", "rev-vdW-DF2 single point on a slab in our DFT code, with a search for lower electronic states (150 atoms): 92 s on 16 vCPUs (AMD EPYC).", "searches for saddles and their ends with a learned potential, and not DFT (181 atoms): 20 s on one shared H100.", "rev-vdW-DF2 relaxation of a held top in our DFT code, with the learned potential PET-MAD choosing the steps (181 atoms): 749 s on 16 vCPUs (AMD EPYC).", "rev-vdW-DF2 force constants of an adsorbate by finite differences in our DFT code, 6 runs (181 atoms): 2,462 to 4,147 s each on 16 vCPUs (AMD EPYC)."]}